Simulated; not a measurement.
{"formula": "TlCo2Br6", "space_group": "C2/c", "property": "relaxed structure and formation energy", "method": {"name": "r²SCAN+U+rVV10 (U = 2.3 eV on Co)", "program": "our DFT code", "known_error": "On oxides and halides with a U in our tests, it missed measured formation enthalpies by 0.03 eV per atom and volumes by 2% on average. Its competing phases and elements may have used any of our builds. Put on one zero, their energies agreed within 0.13 meV per atom in nine of ten, but about one magnetic run in fifty ended in another state."}, "notes": ["A learned potential took the relaxation's first steps, and DFT finished it. No distortion of lower symmetry was looked for, except any that an order of spins or orbitals brings, so the crystal may be unstable against one.", "The values with spin–orbit coupling rest on a further run, with no atom moved and the spins started along c. All the others leave it out. In our tests on six compounds, our DFT code and VASP differed by 0.01 eV per atom on average in the coupling's effect on the formation energy.", "The hull is built from a list of measured and predicted phases of these elements, in the same method. Most of those were relaxed by a learned potential and then loosely by DFT, which in a few left the potential's cell as it was.", "The energies of the metals with a U, and of O₂, F₂ and Cl₂, each have a shift that is fitted to measured formation enthalpies.", "A label such as Br1 counts that element's sites, in the structure's order.", "The formation energy is relative to hcp Tl, Co's fitted energy and solid Br₂.", "Our list of phases has no other structure of this formula, so none was compared.", "In our tests on five chlorides and bromides, the gap in r²SCAN with a U was up to 1.5 eV too narrow.", "r²SCAN+U+rVV10 can choose the wrong magnetic order, or give one to a crystal that really has none."], "caution": "Some of these results are doubtful; see the notes after them.", "structure": {"cell": {"a": 13.479, "b": 12.1, "c": 6.932, "beta": 102.92}, "sites": [["Tl", "4e", 0, 0.1311, 0.25], ["Co", "8f", 0.1941, 0.4259, 0.2868], ["Br", "8f", 0.1355, 0.2653, 0.0914], ["Br", "8f", 0.1225, 0.0772, 0.653], ["Br", "8f", 0.1313, 0.4126, 0.5889]], "relaxed_in": "r²SCAN+U+rVV10 (U = 2.3 eV on Co)", "before_relaxation": {"source": "a calculated one from the Alexandria database", "space_group": "C2/c", "cell": {"a": 14.05, "b": 14.127, "c": 6.797, "beta": 100.55}, "sites": [["Tl", "4e", 0, 0.1301, 0.25], ["Co", "8f", 0.2029, 0.4254, 0.2565], ["Br", "8f", 0.124, 0.2981, 0.0857], ["Br", "8f", 0.1286, 0.0846, 0.6993], ["Br", "8f", 0.1503, 0.4329, 0.5751]]}}, "values": {"formation_energy_eV_per_atom": -0.594, "energy_above_hull_meV_per_atom": 97, "band_gap_eV": 0.18, "gap_is_direct": false, "least_direct_gap_eV": 0.2, "density_g_per_cm3": 4.83, "volume_Å3_per_atom": 30.61, "magnetic_order": "antiferromagnetic", "kind_of_order_is_decided_in_this_method": true, "net_moment_μB_per_formula_unit": 0.0, "formation_energy_with_spin_orbit_eV_per_atom": -0.578, "band_gap_with_spin_orbit_eV": 0.17, "dimensions_of_bonding": 3, "is_polar": false, "nearest_neighbours_Å": {"Co–Br": 2.4, "Tl–Br": 2.84}, "neighbours": {"Tl": "6 Br (2 at 2.84, 2 at 2.98 and 2 at 3.17 Å) [TlBr₆ octahedron, uneven bonds, angles 75 to 110°]", "Co": "4 Br (1 at 2.40, 1 at 2.41 and 2 at 2.43 Å) [CoBr₄ tetrahedron, angles 106 to 113°]", "Br1": "1 Co at 2.40 Å and 1 Tl at 2.84 Å (Co–Br–Tl 114°)", "Br2": "1 Co at 2.41 Å and 2 Tl at 2.98 and 3.17 Å", "Br3": "2 Co at 2.43 Å (107° apart)"}, "shortest_distances_of_other_pairs_Å": {"Co–Co": 3.9}, "lowest_mixture_of_other_formulas": [{"formula": "CoBr2", "space_group": "P-3m1", "share_of_atoms": 0.667, "formation_energy_eV_per_atom": -0.679, "structure_is_from": "the Materials Project"}, {"formula": "Tl2Br3", "space_group": "C2/c", "share_of_atoms": 0.185, "formation_energy_eV_per_atom": -0.826, "structure_is_from": "the Materials Project"}, {"formula": "TlBr3", "space_group": "C2/m", "share_of_atoms": 0.148, "formation_energy_eV_per_atom": -0.577, "structure_is_by_analogy": true}], "energy_above_that_mixture_meV_per_atom": 97}, "notes_on_the_results": {"notes": ["The crystal's relaxation moved far from the starting structure.", "Through its 6 Br, Tl shares edges with 2 Tl, and corners with 6 Co. Through its 4 Br, Co shares corners with 3 Tl and 2 Co (Co–Br–Co 107°).", "Occupations of the d shells' natural orbitals, out of 1 for each spin, with U = 2.3 eV on Co: Co, majority 1.00 × 4, 0.99 and minority 0.99 × 2, 0.12 × 2, 0.11.", "The electrons with a U may settle in several states, and this is the lowest that a search found in this cell.", "The band gap is indirect, from a point near k = (0.57, 0.09, 0.13) to the zone-boundary point k = (0, 0, 0.5). The least direct gap lies at the zone-boundary point k = (0, 0, 0.5). Here k is in the reciprocal axes of the conventional cell.", "Spin–orbit coupling changes the gap by at most a third, and on average narrows the direct gaps by under a third of the least one, so the bands are taken not to be inverted by it."]}, "run_times": {"relaxation_and_ground_state": ["The learned potential PET-OMat, first guess at the structure, which DFT may not use (18 atoms): 9 s on 4 vCPUs (AMD EPYC).", "Our DFT code, r²SCAN+U+rVV10 single point, 23 runs: from 8 s (18 atoms, 48 k-points, spin-polarised, light settings) to 72 s (18 atoms, 180 k-points, spin-polarised) on 16 vCPUs, summing to 8.3 min.", "Our DFT code, r²SCAN+U+rVV10 single point, 2 runs (18 atoms, 12 k-points, spin-polarised, light settings): 18 to 21 s each on 4 vCPUs (Intel Xeon).", "Our DFT code, r²SCAN+U+rVV10 search for the lowest filling of the orbitals, 2 runs (18 atoms, spin-polarised, light settings): 75 s (9 k-points) and 3.9 min (4 k-points) on 4 vCPUs (Intel Xeon).", "Our DFT code, r²SCAN+U+rVV10 relaxation, 2 runs (18 atoms, 75 k-points, spin-polarised): 32 s (2 steps) and 1.8 min (10 steps) on 16 vCPUs (Intel Xeon).", "Our DFT code, r²SCAN+U+rVV10 single point with band energies, 4 runs (18 atoms, spin-polarised): from 23 s (24 k-points, bands at 12 k-points) to 94 s (75 k-points, bands at 89 k-points) on 16 vCPUs (Intel Xeon), summing to 4.0 min.", "Our DFT code, r²SCAN+U+rVV10+SOC single point with band energies, 2 runs (18 atoms, 24 k-points): 47 s (with a search for the band edges over many further k-points) and 64 s (bands at 12 k-points) on 16 vCPUs (Intel Xeon).", "Together these used 4.8 vCPU-hours."]}}